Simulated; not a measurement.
{"formula": "NpSe2Cl2", "space_group": "C2/m", "property": "refractive index and optical absorption", "method": {"name": "r²SCAN+rVV10 by independent particles, moved to HSE06's gap, without excitons, local fields, phonons or spin–orbit coupling", "program": "dft", "known_error": "We have no test on magnets, and in our tests on 54 other crystals with direct gaps over 1.2 eV, it missed the refractive index measured below the gap by 3% on average."}, "notes": ["Spin–orbit coupling, which is left out, splits a partly filled f shell, and may change the gap and this spectrum markedly.", "The onsets share the error of HSE06's gap. We have no test on such magnets, and in our tests on four magnetic dioxides of actinides HSE06 missed the measured gap by 0.3 eV on average.", "The remaining notes are on the crystal's structure and ground state.", "A partly filled 5f shell has several states in r²SCAN, and a calculation can end in one that is up to 0.1 eV per atom above the lowest, with another gap and another ranking of the magnetic orders.", "The ground state's moments on neptunium are the spins alone, without the orbital moments that spin–orbit coupling brings. The real moments on neptunium, and their order, may be quite different, or they may vanish.", "r²SCAN puts the filled 5f levels of neptunium too high and the empty ones too low, so the real gap may be much wider than r²SCAN's, as it was by 1.5 to 2 eV in our tests of three dioxides.", "r²SCAN+rVV10 can choose the wrong magnetic order, or give one to a crystal that really has none."], "caution": "Some of these results are doubtful; see the notes after them.", "values": {"refractive_index_at_long_wavelengths": 2.56, "electronic_permittivity": 6.54, "refractive_index_at_589_nm": 2.36, "refractive_index_at_589_nm_by_polarisation": {"at 51° from c": 1.81, "at 12° from b": 2.46, "at 27° from a": 2.75}, "birefringence_at_long_wavelengths": 0.184, "birefringence_at_589_nm": 0.935, "abbe_number": null, "onset_of_direct_absorption_at_1_per_μm_eV": 1.33, "onset_above_band_gap_eV": 0.03, "onset_of_direct_absorption_at_10_per_μm_eV": 1.37, "direct_absorption_at_589_nm_per_μm": 7.5, "efficiency_of_an_ideal_solar_cell_0.5_μm_thick_by_direct_absorption_percent": 32.4}, "structure": {"cell": {"a": 6.742, "b": 13.335, "c": 6.787, "beta": 113.7}, "sites": [["Np", "4g", 0, 0.15, 0], ["Se", "4i", 0.1399, 0, 0.3452], ["Se", "4i", 0.3487, 0, 0.1451], ["Cl", "8j", 0.275, 0.2923, 0.2451]], "relaxed_in": "r²SCAN+rVV10", "starting_structure": "a calculated one from the Open Quantum Materials Database"}, "ground_state": {"method": "r²SCAN+rVV10", "program": "dft", "energy_above_hull_meV_per_atom": 73, "magnetic_order": "antiferromagnetic"}, "notes_on_the_results": {"notes": ["Every transition is moved up by 0.63 eV, which makes the least direct gap 1.33 eV, as in HSE06. The band gap in HSE06 is 1.29 eV, and without phonons nothing is absorbed between the two.", "The transition across r²SCAN+rVV10's least direct gap is weak: its Kane energy 2|p|²/m is 0.06 eV, as a mean over polarisations. No transition at that point up to 3.0 eV higher has a mean Kane energy of 1 eV. But absorption is strong just above that gap, so the transition across the least direct gap doesn't describe the edge.", "Some polarisation reaches 1 per μm at 1.33 eV, and at 1.55 eV all of them do, a spread of 0.22 eV. The first polarisation lies at 7° from b and the last at 32° from a, 88° apart.", "Up to 8 eV, the mean ε₂, smoothed by 0.1 eV, has 5 peaks, of which the lowest in energy and the most prominent are 6.4 at 1.6 eV, 2.9 at 2.6 eV, 5.2 at 5.5 eV and 5.4 at 6.7 eV.", "Light of 589 nm lies above the direct gap, so the index there is the real part of a complex one, which we haven't tested and which can change fast with the wavelength. The mean index rises by 0.5019 from 656 to 486 nm, for an Abbe number of 2.7, which doesn't count, since the crystal absorbs at or near those wavelengths.", "Sunlight (AM1.5G) offers 35.9 mA/cm² above the band gap of 1.29 eV, of which a film 500 nm thick on a mirror, with no reflection at its front, absorbs 35.2. With only the radiative loss of a perfect absorber with that gap, a film's efficiency would be 32.4%.", "In a magnet one shift for all transitions is crude, and those within an ion's own shell, which colour many such crystals, are missing. Its magnetic order, with its orbitals, has less symmetry than the given structure, and so adds to any difference between polarisations. Domains, or warmth, would average that part out. Local fields would lower the index and the absorption most for light polarised perpendicular to its layers. In our tests on four layered semiconductors, that index less the one within the layers was 0.2 to 0.6 too high, so a large birefringence may be half the real one, and a small one many times too small or of the wrong sign. With Np, spin–orbit coupling could lower the edge by anything from almost nothing to about 1.2 eV, and no value from this spectrum is corrected for that. If p, d or f levels of Np form a band edge, spin–orbit coupling mixes them, which can brighten a weak or forbidden transition, though not one that parity forbids, and can shrink the spread between polarisations. r²SCAN+rVV10 misplaces the f levels of Np, so the transitions from or to them are unreliable.", "The remaining notes are on the crystal's structure and ground state.", "In its magnetic order, a distortion shifts atoms by up to 0.04 Å, which is averaged out in the structure that is given."]}, "run_times": {"this_property": ["HSE06 single point with band energies, 2 runs (20 atoms, 18 k-points, bands at 8 k-points, spin-polarised): 35 to 36 min each on 32 vCPUs (Intel Xeon).", "PBEsol+U single point, 2 runs (20 atoms, 6 k-points, spin-polarised): 41 s to 9.8 min each on 4 vCPUs (Intel Xeon).", "PBEsol+U search for the lowest filling of the orbitals (20 atoms, 6 k-points, spin-polarised, light settings): 10 min on 4 vCPUs (Intel Xeon).", "r²SCAN+rVV10 single point with independent-particle optics, with its SCF unconverged, 2 runs (20 atoms, 84 k-points, spin-polarised): 13 min (1 k-point for the optics, 79 empty bands) and 14 min (148 empty bands) on 16 vCPUs (Intel Xeon).", "r²SCAN+rVV10 single point with independent-particle optics, 2 runs (20 atoms, 84 k-points, spin-polarised): 13 min (1 k-point for the optics, 79 empty bands) and 40 min (148 empty bands, k·p interpolation between the k-points) on 32 vCPUs (Intel Xeon).", "Together these used 75 vCPU-hours."]}}